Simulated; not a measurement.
{"guest": "C", "face": "Al₃Ta(110)", "about": "C on the face and between the atoms under it. That bears on whether it gathers at the face of a growing film of Al3Ta, or is buried in it. The face was cut from the crystal with a = 3.85, c = 8.55 Å, with Al outermost.", "coverage": "1 C atom in the cell, or 1.4 on each nm²", "method": "Plane-wave PAW DFT in VASP 6.6.1, with its usual datasets at 450 eV. rev-vdW-DF2 made the structures, from the proposals of the learned potential PET-MAD. RPBE, BEEF-vdW and r²SCAN+rVV10 are single points on those, with all lengths scaled to each one's own lattice. The face is an ideal one, in a small cell with no other defect, and energies are electronic unless they say otherwise. The slab is Al42Ta12, 10.8 Å thick with its lowest 18 atoms held, in a cell of 0.70 nm² by 24.4 Å. Its k-mesh is 3×3 for structures and 4×4 shifted for energies, which are extrapolated from a Gaussian smearing of 0.2 eV, and have a dipole correction. The slab's runs have no spin, and each state was tested for a magnet from one start in rev-vdW-DF2. Against rev-vdW-DF2's, lengths are +0.9% in RPBE, +0.2% in BEEF-vdW, -0.5% in r²SCAN+rVV10. A depth is measured from the surface that a ball of radius 4 Å traces as it rolls over the film's nuclei. An atom is on the face where that is negative, shallow down to 2.15 Å, and deep from there to 5 Å.", "search": "PET-MAD relaxed 166 starts of the atom, on the face and under it, and found 8 minima that leave the other atoms on their sites. DFT relaxed the lowest few of each zone. A zone's state is the lowest that ended there. Any structure in which whole planes of the film had slid was set aside, even if lower, since these values are for the unfaulted film. PET-MAD then tried 18 bands between near minima, and 48 pushes of the atom. A top is the highest saddle that DFT converged on the lowest route that was found between two states, and was followed down on both sides. A route may begin at any site on the face whose depth is less than −0.8 Å, since moves along the face are taken to be easier. A lower state or route may exist, and a hop this near the face needn't have the bulk's barrier.", "known_errors": ["Our check against measurements, mostly quoted ones, had only lone atoms in pure metals, with no halogen and only two on a lattice site. It added the interstitials' zero-point energies. For the deepest H's energy against the enthalpy of solution in the bulk, in 14 cases (H), rev-vdW-DF2 was off by a mean 0.11 eV (24% of their mean size), and by 21% in the changes between them, which met our mark. The first figure is 42% in RPBE, 52% in BEEF-vdW and 23% in r²SCAN+rVV10. For the face's state against the deepest, beside the enthalpy of segregation, in 15 cases (C, S, Si and H), rev-vdW-DF2 was off by a mean 0.29 eV (23% of their mean size), and by 56% in the changes between them, which missed our mark. The first figure is 25% in RPBE, 25% in BEEF-vdW and 30% in r²SCAN+rVV10. Those on a lattice site were off by 0.70 eV (50%) and 0.75 eV (79%), against measurements that we had marked beforehand as weak.", "For the barriers against measured ones, most of which are of diffusion in the bulk and were set beside the inner hop's, in 15 cases (C, H, N and O), rev-vdW-DF2 was off by a mean 0.24 eV (18% of their mean size), and by 34% in the changes between them, which missed our mark. The first figure is 17% in RPBE, 19% in BEEF-vdW and 19% in r²SCAN+rVV10.", "In random samples, the differences between a case's states and tops moved by a mean 0.01 eV (1% of their mean size) and at most 0.10 eV, in 174 cases, with two more k-points each way in rev-vdW-DF2. Lone atoms' formation energies then moved by a mean 0.01 eV (1% of their mean size) and at most 0.14 eV, in 171 cases. The Bader charges' grid wasn't tested.", "Our DFT code, a second code with its own datasets, differed on the energies between states and tops by a mean 0.02 eV (1% of their mean size) and at most 0.14 eV, in 122 cases, and in r²SCAN+rVV10 by a mean 0.02 eV (1% of their mean size) and at most 0.15 eV, in 122 cases. It didn't repeat the formation energies.", "On lattice sites, a larger slab moved those differences in rev-vdW-DF2 by a mean 0.11 eV (13% of their mean size) and at most 0.53 eV, in 18 cases, and the formation energies by a mean 0.09 eV (5% of their mean size) and at most 0.59 eV, in 20 cases.", "Between the atoms, a larger slab moved those differences in rev-vdW-DF2 by a mean 0.08 eV (4% of their mean size) and at most 0.37 eV, in 9 cases, and the formation energies by a mean 0.05 eV (4% of their mean size) and at most 0.20 eV, in 9 cases.", "With three times the starts, on the same potential, 1 of 119 states and 1 of 15 tops were new or over 0.05 eV lower."], "states": {"on the face": {"formation_energy_eV": {"from": "CH4 less 2 H2, in the gas", "rev-vdW-DF2": 2.65, "RPBE": 3.01, "BEEF-vdW": 2.76, "r²SCAN+rVV10": 2.94, "range": "0.36 eV, 13% of their mean size", "signs": "agree"}, "in_rev-vdW-DF2": {"depth_Å": -0.61, "height_over_the_clean_face's_outermost_atoms_Å": 0.2, "nearest_neighbours_Å": {"Al": [1.99, 2.05, 2.05], "Ta": [2.04]}, "bader_charge_e": -2.33, "largest_move_of_a_film_atom_Å": 0.23, "strain_energy_of_the_film_without_its_guests_on_the_structures_mesh_eV": 0.39, "wavenumbers_cm-1": "458 534 545", "it_and_its_neighbours_Å": "C 0.00 0.00 0.20; Al 0.00 1.41 -1.20; Ta 0.00 -1.45 -1.25; Al 2.05 -0.09 0.19; Al -2.05 -0.09 0.19"}}, "shallow": {"formation_energy_eV": {"from": "CH4 less 2 H2, in the gas", "rev-vdW-DF2": 1.91, "RPBE": 2.37, "BEEF-vdW": 2.16, "r²SCAN+rVV10": 2.23, "range": "0.46 eV, 21% of their mean size", "signs": "agree"}, "energy_over_that_on_the_face_eV": {"rev-vdW-DF2": -0.74, "RPBE": -0.64, "BEEF-vdW": -0.6, "r²SCAN+rVV10": -0.71, "range": "0.14 eV, 21% of their mean size", "signs": "agree"}, "in_rev-vdW-DF2": {"depth_Å": 1.86, "height_over_the_clean_face's_outermost_atoms_Å": -2.51, "nearest_neighbours_Å": {"Al": [2.04, 2.13, 2.18, 2.18], "Ta": [2.05, 2.06]}, "bader_charge_e": -2.64, "largest_move_of_a_film_atom_Å": 0.27, "strain_energy_of_the_film_without_its_guests_on_the_structures_mesh_eV": 0.43, "wavenumbers_cm-1": "453 553 760", "it_and_its_neighbours_Å": "C 0.00 0.00 -2.51; Al 0.00 1.44 -3.96; Ta 0.00 -1.39 -4.03; Ta 0.00 1.48 -1.08; Al 0.00 -1.26 -0.79; Al -2.18 0.06 -2.58; Al 2.18 0.06 -2.58"}}, "deep": {"formation_energy_eV": {"from": "CH4 less 2 H2, in the gas", "rev-vdW-DF2": 2.24, "RPBE": 2.68, "BEEF-vdW": 2.49, "r²SCAN+rVV10": 2.59, "range": "0.44 eV, 18% of their mean size", "signs": "agree"}, "energy_over_that_on_the_face_eV": {"rev-vdW-DF2": -0.41, "RPBE": -0.32, "BEEF-vdW": -0.27, "r²SCAN+rVV10": -0.35, "range": "0.14 eV, 41% of their mean size", "signs": "agree"}, "in_rev-vdW-DF2": {"depth_Å": 4.6, "height_over_the_clean_face's_outermost_atoms_Å": -5.28, "nearest_neighbours_Å": {"Al": [2.0, 2.0, 2.19, 2.19], "Ta": [2.05, 2.06]}, "bader_charge_e": -2.76, "largest_move_of_a_film_atom_Å": 0.22, "strain_energy_of_the_film_without_its_guests_on_the_structures_mesh_eV": 0.48, "wavenumbers_cm-1": "438 674 754", "it_and_its_neighbours_Å": "C 0.00 0.00 -5.28; Al 0.00 1.38 -6.73; Al 0.00 -1.41 -3.86; Ta 0.00 1.43 -3.81; Ta 0.00 -1.48 -6.71; Al -2.19 -0.03 -5.29; Al 2.19 -0.03 -5.29"}}}, "barriers": {"rates": "By transition-state theory for one atom, at kT/h over the highest in free energy of the top and the two states, with no tunnelling or count of equivalent paths. Only that atom vibrates, harmonically and as in rev-vdW-DF2, with modes under 50 cm⁻¹ raised to that. At a top it has the two modes across its own motion.", "°C": [200, 300, 400], "from the face to the shallow state": {"route": "PET-MAD's route has 2 saddles, of which DFT tried the highest 2. DFT tried the tops of 2 routes.", "inward": {"barrier_eV": {"rev-vdW-DF2": 1.04, "RPBE": 1.19, "BEEF-vdW": 1.17, "r²SCAN+rVV10": 1.17, "range": "0.15 eV, 13% of their mean size"}, "rev-vdW-DF2_zero_point_change_to_the_top_eV": -0.03, "rev-vdW-DF2_prefactor_at_300_°C_per_s": "8.1e+12", "log10_rate_constant_per_s": {"rev-vdW-DF2": [2.0, 4.0, 5.3], "RPBE": [0.5, 2.7, 4.2], "BEEF-vdW": [0.7, 2.9, 4.4], "r²SCAN+rVV10": [0.7, 2.8, 4.4], "range": [1.5, 1.3, 1.1]}}, "outward": {"barrier_eV": {"rev-vdW-DF2": 1.78, "RPBE": 1.83, "BEEF-vdW": 1.76, "r²SCAN+rVV10": 1.88, "range": "0.12 eV, 7% of their mean size"}, "rev-vdW-DF2_zero_point_change_to_the_top_eV": -0.04, "rev-vdW-DF2_prefactor_at_300_°C_per_s": "9.4e+12", "log10_rate_constant_per_s": {"rev-vdW-DF2": [-5.7, -2.4, -0.1], "RPBE": [-6.1, -2.7, -0.4], "BEEF-vdW": [-5.5, -2.2, 0.1], "r²SCAN+rVV10": [-6.7, -3.2, -0.8], "range": [1.2, 1.0, 0.9]}}, "top_in_rev-vdW-DF2": {"depth_Å": 1.25, "height_over_the_clean_face's_outermost_atoms_Å": -1.78, "nearest_neighbours_Å": {"Al": [1.9, 1.99, 2.06, 2.14]}, "bader_charge_e": -2.72, "largest_move_of_a_film_atom_Å": 0.37, "strain_energy_of_the_film_without_its_guests_on_the_structures_mesh_eV": 1.25, "wavenumbers_cm-1": "441 689", "it_and_its_neighbours_Å": "C 0.00 0.00 -1.78; Al -0.74 -1.40 -2.83; Al 1.67 0.46 -0.80; Al -0.59 1.79 -2.62; Al -0.57 -0.92 0.05"}, "minima_on_its_two_sides_in_rev-vdW-DF2": {"outer": {"is": "shallow", "depth_Å": 1.05, "eV_against_the_top_on_the_structures_mesh": -0.49}, "inner": {"is": "shallow", "depth_Å": 1.64, "eV_against_the_top_on_the_structures_mesh": -0.54}}}, "from the shallow state to the deep state": {"route": "PET-MAD's route has 2 saddles, of which DFT tried the highest 2. DFT tried the tops of 3 routes.", "inward": {"barrier_eV": {"rev-vdW-DF2": 2.49, "RPBE": 2.49, "BEEF-vdW": 2.48, "r²SCAN+rVV10": 2.67, "range": "0.19 eV, 8% of their mean size"}, "rev-vdW-DF2_zero_point_change_to_the_top_eV": -0.03, "rev-vdW-DF2_prefactor_at_300_°C_per_s": "9.6e+12", "log10_rate_constant_per_s": {"rev-vdW-DF2": [-13.2, -8.6, -5.4], "RPBE": [-13.3, -8.7, -5.4], "BEEF-vdW": [-13.2, -8.6, -5.3], "r²SCAN+rVV10": [-15.2, -10.2, -6.8], "range": [2.0, 1.6, 1.5]}}, "outward": {"barrier_eV": {"rev-vdW-DF2": 2.16, "RPBE": 2.18, "BEEF-vdW": 2.16, "r²SCAN+rVV10": 2.32, "range": "0.16 eV, 7% of their mean size"}, "rev-vdW-DF2_zero_point_change_to_the_top_eV": -0.04, "rev-vdW-DF2_prefactor_at_300_°C_per_s": "1.0e+13", "log10_rate_constant_per_s": {"rev-vdW-DF2": [-9.7, -5.7, -2.8], "RPBE": [-9.8, -5.8, -3.0], "BEEF-vdW": [-9.6, -5.6, -2.8], "r²SCAN+rVV10": [-11.3, -7.0, -4.0], "range": [1.7, 1.4, 1.2]}}, "top_in_rev-vdW-DF2": {"depth_Å": 3.88, "height_over_the_clean_face's_outermost_atoms_Å": -4.56, "nearest_neighbours_Å": {"Al": [1.85, 1.9, 2.16, 2.2], "Ta": [2.32, 2.33]}, "bader_charge_e": -2.65, "largest_move_of_a_film_atom_Å": 0.49, "strain_energy_of_the_film_without_its_guests_on_the_structures_mesh_eV": 1.54, "wavenumbers_cm-1": "381 839", "it_and_its_neighbours_Å": "C 0.00 0.00 -4.56; Al -1.14 1.05 -5.57; Al 1.50 -0.83 -3.74; Al -0.83 0.54 -2.64; Al -0.87 -1.91 -5.21; Ta 1.16 1.94 -4.04; Ta 1.14 -0.49 -6.53"}, "minima_on_its_two_sides_in_rev-vdW-DF2": {"outer": {"is": "deep", "depth_Å": 3.86, "eV_against_the_top_on_the_structures_mesh": -0.02}, "inner": {"is": "deep", "depth_Å": 3.91, "eV_against_the_top_on_the_structures_mesh": -0.01}}}}, "doubts": ["Some of these results are doubtful; see the notes after them."], "notes_on_the_results": {"doubts": ["The top before the deep state has a whole plane of the film shifted sideways by 0.3 Å, so its energy may depend on the slab's size.", "The top before the deep state may be too high, as another route couldn't be settled in DFT. Its proposed saddle didn't converge."]}, "run_times": ["rev-vdW-DF2 single points on a crystal at several volumes in VASP (4 atoms): 444 s on 16 vCPUs (AMD EPYC).", "RPBE single points on a crystal at several volumes in VASP (4 atoms): 73 s on 16 vCPUs (AMD EPYC).", "BEEF-vdW single points on a crystal at several volumes in VASP (4 atoms): 571 s on 16 vCPUs (AMD EPYC).", "r²SCAN+rVV10 single points on a crystal at several volumes in VASP (4 atoms): 232 s on 16 vCPUs (AMD EPYC).", "a search with the learned potential PET-MAD, 6 runs (54 to 55 atoms): 15 to 1,274 s each on 16 vCPUs (AMD EPYC).", "rev-vdW-DF2 relaxation of a slab in VASP, with the learned potential PET-MAD choosing the steps, 10 runs (54 to 55 atoms): 253 to 1,269 s each on 16 vCPUs (AMD EPYC, Intel Xeon).", "rev-vdW-DF2 single point on a slab in VASP, with Bader's charges by critic2, 7 runs (54 to 55 atoms): 361 to 470 s each on 16 vCPUs (AMD EPYC, Intel Xeon).", "RPBE, BEEF-vdW and r²SCAN+rVV10 single points on a slab in VASP, 6 runs (54 to 55 atoms): 1,068 to 2,010 s each on 16 vCPUs (AMD EPYC, Intel Xeon).", "rev-vdW-DF2 test for spin in VASP (54 atoms): 876 s on 16 vCPUs (AMD EPYC).", "rev-vdW-DF2 test for spin, force constants of a guest, and single point without it in VASP, 5 runs (55 atoms): 1,178 to 2,058 s each on 16 vCPUs (AMD EPYC, Intel Xeon).", "rev-vdW-DF2 search for a saddle in VASP, with the learned potential PET-MAD choosing the steps, 7 runs (55 atoms): 764 to 1,279 s each on 16 vCPUs (AMD EPYC, Intel Xeon).", "rev-vdW-DF2 relaxations from a saddle's two sides in VASP, with the learned potential PET-MAD choosing the steps, 2 runs (55 atoms): 647 to 3,569 s each on 16 vCPUs (AMD EPYC, Intel Xeon).", "rev-vdW-DF2 band between two minima in VASP, with the learned potential PET-MAD choosing the steps (55 atoms): 7,872 s on 32 vCPUs (AMD EPYC).", "rev-vdW-DF2 relaxation of a molecule, and its single points in four functionals, in VASP, 2 runs (2 to 5 atoms): 132 to 153 s each on 16 vCPUs (AMD EPYC)."]}